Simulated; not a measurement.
{"formula": "Pb5S2I6", "space_group": "C2/m", "property": "relaxed structure and ground state", "method": {"name": "SCAN", "program": "VASP 6.6.1", "in_general": "The crystal is relaxed with density functional theory in VASP, a plane-wave PAW code, using SCAN, a meta-GGA functional, with spin. DFT starts from a learned potential's guess (PET-MAD or PET-OMat) where that lies near the starting structure, and from the starting structure too where the guess goes far. A few collinear magnetic orders are tried wherever a moment survives, and the relaxation keeps the starting symmetry unless such an order lowers it. All this is at 0 K, for perfectly ordered crystals, without zero-point energy, spin–orbit coupling, a Hubbard U or long-range dispersion forces. VASP gives the energies, forces and stresses, and our own optimiser moves the atoms and the cell, with the stress corrected for the finite cutoff.", "caveats": ["Spin–orbit coupling, which is left out, may narrow this gap. In our tests on 186 insulators with lead, pooled over methods from PBE and r²SCAN to hybrids and G₀W₀, it took 0.3 eV off the gap in the median, and up to 1.4."]}, "values": {"volume_Å3_per_atom": 36.84, "density_g_per_cm3": 6.45, "formation_energy_eV_per_atom": -0.624, "band_gap_eV": 2.03, "least_direct_gap_eV": 2.03, "magnetic_order": "none"}, "structure": {"cell": {"a": 14.608, "b": 4.466, "c": 14.842, "beta": 98.41}, "sites": [["Pb", "2a", 0, 0, 0], ["Pb", "4i", 0.129, 0, 0.4635], ["Pb", "4i", 0.2153, 0, 0.7575], ["S", "4i", 0.281, 0, 0.5948], ["I", "4i", 0.1242, 0, 0.2009], ["I", "4i", 0.3679, 0, 0.0676], ["I", "4i", 0.4265, 0, 0.3584]], "relaxed_in": "SCAN", "starting_structure": "a measured one from the Crystallography Open Database", "before_relaxation": {"space_group": "C2/m", "cell": {"a": 14.338, "b": 4.437, "c": 14.552, "beta": 98.04}, "sites": [["Pb", "2a", 0, 0, 0], ["Pb", "4i", 0.1266, 0, 0.4633], ["Pb", "4i", 0.2164, 0, 0.7606], ["S", "4i", 0.2803, 0, 0.5943], ["I", "4i", 0.1185, 0, 0.2043], ["I", "4i", 0.3637, 0, 0.064], ["I", "4i", 0.4266, 0, 0.3565]]}}, "measured": ["Measured at an unlisted temperature: a = 14.338 Å, b = 4.437 Å, c = 14.552 Å and β = 98.04° (Zeitschrift für Naturforschung B 25, 223, 1970; COD 7222854). The relaxed volume is 4.5% larger. In the measured cell, the relaxed fractional coordinates put every atom within 0.11 Å of its measured place."], "notes_on_the_results": {"notes": ["Relaxed Pb₅S₂I₆: space group C2/m, 13 atoms in the primitive cell, 36.84 Å³ per atom, 6.45 g/cm³", "Neighbours: Pb1 has 6 I (4 at 3.21 and 2 at 3.26 Å) [PbI₆ octahedron]. Pb2 has 3 S (1 at 2.73 and 2 at 2.79 Å) and 5 I (2 at 3.64, 2 at 3.85 and 1 at 3.89 Å). Pb3 has 1 S at 2.72 Å and 6 I (2 at 3.23, 2 at 3.35 and 2 at 3.76 Å). S has 4 Pb (1 at 2.72, 1 at 2.73 and 2 at 2.79 Å). I1 has 3 Pb (2 at 3.23 and 1 at 3.26 Å). I2 has 4 Pb (2 at 3.21 and 2 at 3.76 Å, the nearest two 88° apart). I3 has 6 Pb (2 at 3.35, 2 at 3.64 and 2 at 3.85 Å).", "The strongest bonds, judged by their lengths, form layers, and the shortest contact between those is Pb–I at 3.76 Å.", "Formation energy: −0.624 eV per atom, from fcc Pb (space group Fm-3m), orthorhombic S₈ (space group Fddd) and solid I₂ (space group Cmce).", "Magnetism: no moments survive from a start with parallel spins.", "Band gap (SCAN): 2.03 eV, direct, at the zone-boundary point k = (1, 0, 0). Spin–orbit coupling, which is left out, may narrow this gap. In our tests on 186 insulators with lead, pooled over methods from PBE and r²SCAN to hybrids and G₀W₀, it took 0.3 eV off the gap in the median, and up to 1.4. Here k is in the reciprocal axes of the conventional cell."]}, "run_times": {"this_calculation": ["VASP, SCAN single point (13 atoms, 15 k-points, spin-polarised, light settings): 8.8 min on 4 vCPUs (Intel Xeon).", "The learned potential PET-OMat, finite-difference Hessian to precondition DFT's relaxation, 2 runs (13 atoms): 9 to 10 s each on 4 vCPUs (AMD EPYC).", "VASP, SCAN relaxation, 2 runs (13 atoms): 5.4 min (48 k-points, 3 steps) and 9.0 min (15 k-points, 6 steps) on 16 vCPUs (AMD EPYC).", "VASP, SCAN single point with band energies (13 atoms, 25 k-points, bands at 73 k-points): 6.4 min on 16 vCPUs (AMD EPYC).", "Together these used 6.2 vCPU-hours."]}}